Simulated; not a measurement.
{"formula": "K3BiBr6", "space_group": "P2_1/c", "property": "band gap", "method": {"name": "HSE06, without phonons or spin–orbit coupling, but for the values that name the coupling", "program": "dft", "known_error": "In our tests on 56 compounds of Tl, Pb or Bi, HSE06 without spin–orbit coupling missed the measured gap by 0.5 eV on average, and was usually too wide."}, "notes": ["The change that spin–orbit coupling makes to the gap is from HSE06 made self-consistent with it.", "In our tests on 16 gaps under 4 eV, HSE06 with the coupling was 0.2 eV narrower than measured on average, and it can be 1 eV narrower in an ionic crystal.", "Coordinates of k are in the reciprocal axes of the conventional cell."], "values": {"band_gap_eV": 4.44, "gap_type": "indirect", "valence_top_at": "zone-boundary point k = (0, 0.5, 0.5)", "conduction_bottom_at": "zone-boundary point k = (0.5, 0, 0)", "least_direct_gap_eV": 4.51, "least_direct_gap_at": "zone-boundary point k = (0.5, 0, 0)", "band_gap_with_spin_orbit_eV": 3.35, "least_direct_gap_with_spin_orbit_eV": 3.42}, "structure": {"cell": {"a": 7.556, "b": 8.419, "c": 13.155, "beta": 122.73}, "sites": [["K", "2a", 0, 0, 0], ["K", "4e", 0.204, 0.0971, 0.7451], ["Bi", "2d", 0.5, 0, 0.5], ["Br", "4e", 0.1279, 0.1705, 0.4397], ["Br", "4e", 0.2687, 0.707, 0.4244], ["Br", "4e", 0.4095, 0.0576, 0.2621]], "relaxed_in": "r²SCAN+rVV10", "starting_structure": "a calculated one from the Open Quantum Materials Database"}, "ground_state": {"method": "r²SCAN+rVV10", "program": "dft", "energy_above_hull_meV_per_atom": 17, "band_gap_eV": 3.97, "band_gap_with_spin_orbit_eV": 2.91, "magnetic_order": "none"}, "run_times": {"this_property": ["HSE06 single point with band energies, 2 runs (20 atoms): 32 s (6 k-points, bands at 1 k-point) and 36 s (8 k-points, bands at 4 k-points) on 16 vCPUs (Intel Xeon).", "HSE06+SOC single point with band energies (20 atoms, 6 k-points, bands at 1 k-point): 83 s on 32 vCPUs (Intel Xeon).", "Together these used 62 vCPU-minutes."]}}